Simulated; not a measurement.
{"formula": "LaIn6Bi", "space_group": "Cmmm", "property": "electric field gradients and quadrupole couplings", "method": {"name": "r²SCAN", "program": "dft", "known_error": "In our tests on 74 crystals, 83 quadrupole couplings of various elements lay typically 10% from the measured ones, and within 25% four times in five, though small ones can be far off."}, "notes": ["The gradients are for atoms at rest. Vzz is the tensor's principal value of largest size. A coupling is the size of eQVzz/h, for the isotope's tabulated quadrupole moment Q (Stone, IAEA, INDC(NDS)-0833, 2021, and for Bi arXiv:2503.19488). A site's number counts its element's sites in the structure's order. The gradients are calculated with harder PAW data than usual, which can change the gradients at elements other than Bi by about a tenth.", "Spin–orbit coupling is left out, which can move the gradients at and beside In and Bi. In our tests it moved some heavy elements' by next to nothing, and Bi's in Bi₂Se₃ by over half."], "caution": "Some of these results are doubtful; see the notes after them.", "structure": {"cell": {"a": 7.02, "b": 11.465, "c": 5.559}, "sites": [["La", "2a", 0, 0, 0], ["In", "4e", 0.25, 0.25, 0], ["In", "4h", 0.2876, 0, 0.5], ["In", "4j", 0, 0.2157, 0.5], ["Bi", "2b", 0.5, 0, 0]], "relaxed_in": "r²SCAN", "starting_structure": "a calculated one from the Alexandria database"}, "values": {"sites": {"La": {"Vzz_1e21_V_per_m2": 4.03, "asymmetry": 0.62, "isotope": "139La", "quadrupole_coupling_size_MHz": 20.0, "highest_NQR_line_MHz": 4.12}, "In1": {"Vzz_1e21_V_per_m2": -9.98, "asymmetry": 0.47, "isotope": "115In", "quadrupole_coupling_size_MHz": 186, "highest_NQR_line_MHz": 30.5}, "In2": {"Vzz_1e21_V_per_m2": -9.3, "asymmetry": 0.93, "isotope": "115In", "quadrupole_coupling_size_MHz": 174, "highest_NQR_line_MHz": 26.8}, "In3": {"Vzz_1e21_V_per_m2": -5.59, "asymmetry": 0.43, "isotope": "115In", "quadrupole_coupling_size_MHz": 104, "highest_NQR_line_MHz": 17.1}, "Bi": {"Vzz_1e21_V_per_m2": 35.3, "asymmetry": 0.86, "Vzz_axis": "along c", "isotope": "209Bi", "quadrupole_coupling_size_MHz": 360, "highest_NQR_line_MHz": 56.3}}}, "ground_state": {"method": "r²SCAN", "program": "dft", "energy_above_hull_meV_per_atom": 106, "magnetic_order": "none"}, "notes_on_the_results": {"notes": ["By Löwdin's projections, Bi's p orbital along the axis of Vzz holds 0.93 electrons, and the two across it 1.09 each on average. These counts move charge from anions to cations, so they compare only between sites with like neighbours, and to about 0.03 electron. In our tests an imbalance of under 0.2 electron followed the gradient poorly.", "At La, In1, In2 and In3, a coarser mesh of k-points may change the gradient by up to a quarter, or by 0.04 × 10²¹ V/m² where it is small.", "Where the asymmetry is near 1, Vzz's sign and axis say little."]}, "run_times": {"this_property": ["r²SCAN single point with electric field gradients, 2 runs (8 atoms, 800 eV cutoff): 33 s (864 k-points) and 79 s (1,872 k-points) on 16 vCPUs (AMD EPYC).", "r²SCAN single point (8 atoms, 420 k-points): 37 s on 4 vCPUs (Intel Xeon).", "Together these used 32 vCPU-minutes."]}}